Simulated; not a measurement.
{"formula": "Li3MnSbO6", "space_group": "C2", "property": "band gap", "method": {"name": "HSE06, without phonons or spin–orbit coupling, but for the values that name the coupling", "program": "dft", "known_error": "In our tests on 44 magnetic insulators of 3d metals, HSE06 missed the measured gap, mostly an edge of absorption, by 0.7 eV on average, and was usually too wide."}, "notes": ["Whether the gap is direct is judged in the zone of the magnetic cell, which is twice as large as the crystal's primitive cell and folds its bands.", "Excitations within a partly filled d shell can absorb light far below this gap.", "That is with the moments along c, and is only an estimate, since a magnet's band edges may be other states in the two methods.", "The remaining notes are on the crystal's structure and ground state.", "r²SCAN+U can choose the wrong magnetic order, or give one to a crystal that really has none."], "caution": "The crystal's structure or ground state is in some doubt; see the notes after the results.", "values": {"band_gap_eV": 4.22, "gap_type": "indirect", "least_direct_gap_eV": 4.32, "band_gap_with_spin_orbit_eV": 4.21, "sizes_of_the_largest_moments_within_atomic_spheres_μB": {"Mn": 2.65}}, "structure": {"cell": {"a": 5.148, "b": 8.737, "c": 5.245, "beta": 111.95}, "sites": [["Li", "2a", 0, 0, 0], ["Li", "2a", 0, 0.3731, 0], ["Li", "2b", 0, 0.848, 0.5], ["Mn", "2b", 0, 0.5212, 0.5], ["Sb", "2b", 0, 0.1844, 0.5], ["O", "4c", 0.2136, 0.3611, 0.7262], ["O", "4c", 0.2373, 0.5222, 0.2892], ["O", "4c", 0.2396, 0.1722, 0.282]], "relaxed_in": "r²SCAN+U (U = 1.7 eV on Mn)", "starting_structure": "a calculated one from the Open Quantum Materials Database"}, "ground_state": {"method": "r²SCAN+U", "program": "dft", "energy_above_hull_meV_per_atom": 46, "band_gap_eV": 2.99, "band_gap_with_spin_orbit_eV": 2.98, "magnetic_order": "antiferromagnetic"}, "notes_on_the_results": {"notes": ["The gap with spin–orbit coupling is HSE06's, less the 0.01 eV that the coupling takes from the gap in r²SCAN+U on this structure.", "The remaining notes are on the crystal's structure and ground state.", "Another structure of this formula, one from OQMD in space group C2 too but with its atoms arranged differently, lies 6 meV per atom below the crystal."]}, "run_times": {"this_property": ["HSE06 single point with band energies (22 atoms, 32 k-points, bands at 1 k-point, spin-polarised): 61 s on 16 vCPUs (Intel Xeon)."]}}